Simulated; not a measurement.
{"formula": "CsAgFe2Br8", "space_group": "P-3", "property": "band gap", "method": {"name": "HSE06, without phonons or spin–orbit coupling", "program": "dft", "known_error": "In our tests on 44 magnetic insulators of 3d metals, HSE06 missed the measured gap, mostly an edge of absorption, by 0.7 eV on average, and was usually too wide."}, "notes": ["Whether the gap is direct is judged in the zone of the magnetic cell, which is twice as large as the crystal's primitive cell and folds its bands.", "The remaining notes are on the crystal's structure and ground state.", "r²SCAN+U+rVV10 can choose the wrong magnetic order, or give one to a crystal that really has none."], "structure": {"cell": {"a": 6.727, "c": 9.605}, "sites": [["Cs", "1a", 0, 0, 0], ["Ag", "1b", 0, 0, 0.5], ["Fe", "2d", "1/3", "2/3", 0.2532], ["Br", "2d", "1/3", "2/3", 0.0084], ["Br", "6g", -0.0054, 0.3356, 0.3262]], "relaxed_in": "r²SCAN+U+rVV10 (U = 2.5 eV on Fe)", "starting_structure": "a calculated one from the Alexandria database"}, "values": {"band_gap_eV": 2.48, "gap_type": "direct", "least_direct_gap_eV": 2.48, "sizes_of_the_largest_moments_within_atomic_spheres_μB": {"Fe": 3.92, "Br": 0.14}}, "ground_state": {"method": "r²SCAN+U+rVV10", "program": "dft", "energy_above_hull_meV_per_atom": 3, "band_gap_eV": 1.64, "magnetic_order": "antiferromagnetic"}, "run_times": {"this_property": ["HSE06 single point with band energies (24 atoms, 12 k-points, bands at 8 k-points, spin-polarised): 95 s on 32 vCPUs (Intel Xeon)."]}}